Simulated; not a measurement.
{"formula": "V4Cr3Ru2", "space_group": "P-3m1", "property": "Mössbauer parameters", "of": {"nucleus": "99Ru"}, "method": {"name": "r²SCAN", "program": "dft", "known_error": "In our tests its isomer shifts missed 11 measured ones by 0.06 mm/s on average, of a range of 1.9."}, "notes": ["The parameters are for atoms at rest. Velocities are for the γ ray of 89.4 keV. The coupling is eQVzz, for the excited level's tabulated quadrupole moment Q of +231 mb (Stone, IAEA, INDC(NDS)-0833, 2021).", "The hyperfine field rests on the calculated magnetic order, leaves out its orbital and dipolar parts, which can be as large, and isn't given as a value. In our tests on two oxides, with parallel spins, it was 0.9 and 2.9 times the measured one.", "The isomer shift is against Ru metal, from the density at the nucleus by a straight line that is fitted to the measured shifts of 11 sites. Four of those are complex ions, which we calculated in salts of our own choice. We haven't compared this nucleus's calculated couplings with measured ones.", "The gradients are those of the magnetic state, whose order, uneven filling of the orbitals or slight distortion can give a site a gradient or an asymmetry that the structure's symmetry forbids.", "The remaining notes are on the crystal's structure and ground state.", "r²SCAN puts the magnetic metals Cr, Fe and Co too low in energy beside many of their compounds, so one that has been made can seem unstable, most of all where that element is among its competing phases.", "r²SCAN can give a metal moments that are too large, or that the real one lacks, and can choose the wrong order."], "structure": {"cell": {"a": 4.197, "c": 7.783}, "sites": [["V", "2c", 0, 0, 0.3343], ["V", "2d", "1/3", "2/3", 0.1098], ["Cr", "1a", 0, 0, 0], ["Cr", "2d", "1/3", "2/3", 0.4432], ["Ru", "2d", "1/3", "2/3", 0.7811]], "relaxed_in": "r²SCAN", "starting_structure": "a calculated one from the Alexandria database"}, "values": {"sites": {"Ru": {"isomer_shift_mm_per_s": 0.23, "quadrupole_coupling_mm_per_s": 0.0, "Vzz_1e21_V_per_m2": -0.028, "asymmetry": 0, "Vzz_axis": "along c (along its bonds to Cr and V)", "contact_hyperfine_field_T": null}}}, "ground_state": {"method": "r²SCAN", "program": "dft", "energy_above_hull_meV_per_atom": 49, "magnetic_order": "antiferromagnetic"}, "notes_on_the_results": {"notes": ["At Ru the calculation gives a contact hyperfine field of size 7.7 T.", "By Löwdin's projections, Ru's d orbitals hold 7.32 electrons, and dxy + dx²−y² − (dxz + dyz)/2 − dz² is +0.02, with z along the axis of Vzz. These counts move charge from anions to cations, so they compare only between sites with like neighbours, and to about 0.03 electron. A positive imbalance makes Vzz more positive, but uneven p orbitals, which aren't counted, often outweigh it."]}, "run_times": {"this_property": ["r²SCAN single point with electric field gradients, 2 runs (18 atoms, spin-polarised): 34 s (576 k-points) and 42 s (900 k-points) on 16 vCPUs (AMD EPYC).", "r²SCAN single point (18 atoms, 576 k-points, spin-polarised): 56 s on 16 vCPUs (Intel Xeon).", "Together these used 35 vCPU-minutes."]}}